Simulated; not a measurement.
{"formula": "YTi2Ni9", "space_group": "P4/mmm", "property": "relaxed structure and formation energy", "method": {"name": "r²SCAN", "program": "dft", "known_error": "On alloys and other crystals with few anions or none in our tests, it missed measured formation enthalpies by 0.05 eV per atom and volumes by 1.5% on average. Its competing phases and elements may have used any of our builds. Put on one zero, their energies agreed within 0.13 meV per atom in nine of ten, but about one magnetic run in fifty ended in another state."}, "notes": ["A learned potential took the relaxation's first steps, and DFT finished it. No distortion of lower symmetry was looked for, except any that an order of spins or orbitals brings, so the crystal may be unstable against one.", "The hull is built from a list of measured and predicted phases of these elements, in the same method. Most of those were relaxed by a learned potential and then loosely by DFT, which in a few left the potential's cell as it was.", "In our tests the cohesive energies of 22 transition metals missed by 0.4 eV per atom on average, and a compound carries its elements' errors in proportion.", "The states at the Fermi level are averaged over about 0.1 eV.", "A label such as Ni1 counts that element's sites, in the structure's order.", "The formation energy is relative to hcp Y (ferromagnetic in r²SCAN, unlike the real metal; the moments lower that metal by about 40 meV per Y atom), ω-Ti (lower in r²SCAN than its usual form) and ferromagnetic fcc Ni.", "Our list of phases has no other structure of this formula, so none was compared."], "values": {"formation_energy_eV_per_atom": -0.35, "energy_above_hull_meV_per_atom": 77, "cohesive_energy_eV_per_atom": 4.96, "band_gap_eV": 0.0, "states_at_fermi_level_per_eV_per_atom": 0.4, "unenhanced_sommerfeld_coefficient_mJ_per_K2_per_mol_of_atoms": 0.95, "density_g_per_cm3": 8.08, "volume_Å3_per_atom": 12.21, "magnetic_order": "none", "dimensions_of_bonding": 3, "is_polar": false, "nearest_neighbours_Å": {"Ti–Ni": 2.48, "Ni–Ni": 2.5, "Y–Ni": 2.59}, "neighbours": {"Y": "12 Ni (4 at 2.59 and 8 at 2.73 Å) [cuboctahedron]", "Ti": "12 Ni (4 at 2.48, 4 at 2.53 and 4 at 2.59 Å) [cuboctahedron]", "Ni1": "4 Y at 2.59 Å and 8 Ni at 2.73 Å [cuboctahedron]", "Ni2": "8 Ni (4 at 2.52 and 4 at 2.59 Å) and 4 Ti at 2.53 Å [cuboctahedron]", "Ni3": "8 Ni (4 at 2.50 and 4 at 2.52 Å) and 4 Ti at 2.59 Å [cuboctahedron]", "Ni4": "2 Ti at 2.48 Å, 8 Ni (2 at 2.50, 4 at 2.59 and 2 at 2.73 Å) and 2 Y at 2.73 Å [cuboctahedron]"}, "shortest_distances_of_other_pairs_Å": {"Ti–Ti": 3.5, "Y–Y": 3.66, "Y–Ti": 3.71}, "lowest_mixture_of_other_formulas": [{"formula": "TiNi3", "space_group": "P6_3/mmc", "share_of_atoms": 0.667, "formation_energy_eV_per_atom": -0.465, "structure_is_from": "the Materials Project"}, {"formula": "YNi3", "space_group": "R-3m", "share_of_atoms": 0.333, "formation_energy_eV_per_atom": -0.349, "structure_is_from": "the Materials Project"}], "energy_above_that_mixture_meV_per_atom": 77}, "structure": {"cell": {"a": 3.662, "c": 10.921}, "sites": [["Y", "1a", 0, 0, 0], ["Ti", "2g", 0, 0, 0.3396], ["Ni", "1c", 0.5, 0.5, 0], ["Ni", "2e", 0, 0.5, 0.5], ["Ni", "2h", 0.5, 0.5, 0.342], ["Ni", "4i", 0, 0.5, 0.1859]], "relaxed_in": "r²SCAN", "before_relaxation": {"source": "a guess, made by putting other elements into a known structure and scaling its cell", "space_group": "P4/mmm", "cell": {"a": 3.699, "c": 11.071}, "sites": [["Y", "1a", 0, 0, 0], ["Ti", "2g", 0, 0, 0.336], ["Ni", "1c", 0.5, 0.5, 0], ["Ni", "2e", 0, 0.5, 0.5], ["Ni", "2h", 0.5, 0.5, 0.3401], ["Ni", "4i", 0, 0.5, 0.1813]]}}, "notes_on_the_results": {"notes": ["No lower state came from starting with parallel spins."]}, "run_times": {"relaxation_and_ground_state": ["The learned potential PET-OMat, first guess at the structure, which DFT may not use (12 atoms): 8 s on 4 vCPUs (AMD EPYC).", "r²SCAN single point, 5 runs (12 atoms): from 8 s (256 k-points, light settings) to 26 s (256 k-points, spin-polarised, light settings) on 4 vCPUs (AMD EPYC), summing to 83 s.", "r²SCAN relaxation (12 atoms, 256 k-points, 5 steps): 10 s on 16 vCPUs (AMD EPYC).", "r²SCAN single point with band energies (12 atoms, 324 k-points, bands at 156 k-points): 11 s on 16 vCPUs (AMD EPYC).", "Together these used 12 vCPU-minutes."]}}